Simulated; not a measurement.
{"formula": "La2W2O9", "space_group": "P-1", "property": "point defect", "of": {"defect": "Mg on La's site", "site": ["La", "2i", 0.3427, 0.8486, 0.742]}, "method": {"name": "HSE06 supercell at one k-point, with the atoms held where r²SCAN left them after a search in PBEsol, and corrected for its size", "program": "VASP 6.6.1, with our DFT code for the band gap and the permittivities, and pydefect 0.10.1 for the correction", "known_error": "Only two deep acceptors' levels were checked, which were 0.06 and 0.13 eV deeper than measured; it binds localised holes less deeply than our study in r²SCAN, by up to 2 eV in the widest gaps."}, "notes": ["The remaining notes are on the crystal's structure and ground state.", "In a wide-gap oxide of Ti, V, Nb, Ta, Mo or W, the gap in r²SCAN is typically 0 to 15% below the measured edge of absorption, by our tests."], "caution": "Some of these results are doubtful; see the notes after them.", "structure": {"cell": {"a": 7.048, "b": 7.292, "c": 7.304, "alpha": 70.42, "beta": 83.41, "gamma": 84.98}, "sites": [["La", "2i", 0.124, 0.4123, 0.2708], ["La", "2i", 0.3427, 0.8486, 0.742], ["W", "2i", 0.2219, 0.9385, 0.2711], ["W", "2i", 0.3435, 0.3543, 0.7971], ["O", "2i", 0.0091, 0.0955, 0.2288], ["O", "2i", 0.1581, 0.7459, 0.4909], ["O", "2i", 0.1545, 0.354, 0.65], ["O", "2i", 0.1818, 0.5282, 0.9038], ["O", "2i", 0.2275, 0.8181, 0.0887], ["O", "2i", 0.3127, 0.0899, 0.4166], ["O", "2i", 0.3564, 0.1973, 0.0544], ["O", "2i", 0.4786, 0.4649, 0.292], ["O", "2i", 0.4873, 0.1542, 0.7233]], "relaxed_in": "r²SCAN", "starting_structure": "a measured one from the Crystallography Open Database"}, "values": {"host_band_gap_eV": 4.49, "stable_charges": [3, 1, -1], "transition_levels": [{"charges": "+3/+1", "above_valence_band_eV": 1.01, "below_conduction_band_eV": 3.48}, {"charges": "+1/-1", "above_valence_band_eV": 1.21, "below_conduction_band_eV": 3.28}]}, "ground_state": {"method": "r²SCAN", "program": "our DFT code", "energy_above_hull_meV_per_atom": 0, "magnetic_order": "none"}, "notes_on_the_results": {"notes": ["Charges from +3 to −1 were calculated, in a supercell of 78 atoms whose images lie 9.7 Å apart. There, at one mean-value k-point, away from Γ, VASP relaxed 14 defect structures with PBEsol, and then, with r²SCAN, the best at each charge that the defect held. A relaxation stops, often at its first step in the second functional, once it is predicted to gain under 4 meV more in the first or 8 meV in the second, and that gain is counted. One that runs out of steps may have up to 50 meV left. The size correction (after Kumagai and Oba) uses a static permittivity of 15 to 39 by axis. Of two sites it is on the one that is lowest at a charge of −1, by 0.13 eV in PBEsol. Its other charges were started only there, and on another site its levels may differ.", "VASP then ran HSE06 on six of the defect's structures and on the perfect cell, with the atoms held. Those are the states that were stable in r²SCAN or might become so, and the hybrid hasn't tested any other charge. The valence-band top is the perfect cell's highest level, moved by r²SCAN's step from its k-point to the true top, and the gap of 4.5 eV is HSE06's by our DFT code. These values leave out spin–orbit coupling, which narrows the ground state's gap by 0.02 eV.", "As the Fermi level rises through the gap, the defect's charge goes from +3 to +1, then −1. (+3/+1) lies 1.01 eV above the valence-band top and 3.48 eV below the conduction-band bottom. It takes more than one electron at once (negative U), and there the charge +2 lies 0.20 eV higher. (+1/−1) lies 1.21 eV above the valence-band top and 3.28 eV below the conduction-band bottom. It takes more than one electron at once (negative U), and there the charge 0 lies 0.13 eV higher.", "Counting from the valence-band top, the study from r²SCAN's energies, in the same gap, has (+3/+1) at 0.89 eV; (+1/0) unsettled at 1.05 eV; (0/−1) at 1.22 eV. That study's energy at a charge of 0 isn't plain r²SCAN's, whose self-interaction tends to spread a carrier. The trapped hole's energy is taken from its orbital, as calculated in the same structure without that carrier.", "At a charge of −1, it has 4 O at 2.00 to 2.11 Å, where La had 9 O at 2.46 to 2.69 Å (of which 5 O are now 3.14 to 3.70 Å away), and lies 1.0 Å off the site. At a charge of +1, it has 5 O at 1.97 to 2.65 Å, where La had 9 O at 2.46 to 2.69 Å (of which 4 O are now 2.95 to 4.14 Å away), and lies 0.7 Å off the site, and one O atom has moved 1.2 Å away from the defect's site. At a charge of +3, it has 6 O at 2.04 to 2.85 Å, where La had 9 O at 2.46 to 2.69 Å (of which 3 O are now 3.07 to 3.39 Å away), and lies 0.6 Å off the site, and 3 O atoms have moved 0.7 to 0.9 Å off their sites.", "At a charge of +1, HSE06 leaves a force of 1.4 eV/Å, net of any in the perfect cell, on an atom, so that state might gain up to some tenths of an eV by relaxing. With self-interaction taken out, the study in r²SCAN traps a hole 1.22 eV from the valence-band top, at a charge of 0. Methods can differ by half an eV or more on such a carrier, even on one structure.", "Places off the site weren't searched at a charge of −1, and so small an ion may lie lower at one. This Mg has no valence electron left to give once the defect's charge is −1, so at +1 and +3 the further holes are on the host's atoms, some of which may have formed a new bond. Only the nearest neighbours are listed, so longer bonds may be left out.", "In the study in r²SCAN, the last hole at a charge of +3 is bound hardly more deeply, if at all, than one that traps itself in the perfect crystal, which gains 0.83 eV with its self-interaction avoided. So it may belong or pass to the host, and that charge may not be stable. In such a compound of W, HSE06's gap may be too wide as well as too narrow, and the levels' depths err with it.", "Another form of this crystal is 4 meV per atom lower, so this one may be unstable to a distortion that this supercell can't hold."]}, "run_times": {"this_property": ["Our DFT code, r²SCAN single point (26 atoms, 36 k-points): 26 s on 4 vCPUs (Intel Xeon Platinum 8259CL).", "Our DFT code, HSE06 single point with band energies (26 atoms, 3×3×3 k-mesh, bands at 1 k-point): 2.2 min on 16 vCPUs (AMD EPYC).", "Our DFT code, r²SCAN single point with band energies (26 atoms, 60 k-points, bands at 4 k-points): 65 s on 4 vCPUs (Intel Xeon Platinum 8259CL).", "Our DFT code, r²SCAN DFPT Γ-point phonons, permittivity and Born charges with their ground state (26 atoms, 36 k-points, further k-points of its own for the field's response): 6 s on one H100 GPU.", "pydefect, finite-size charge corrections, 30 runs: 2 to 4 s each on 4 vCPUs, summing to 81 s.", "Its runs, timed or not, include those on the perfect crystal, and the semilocal search for the defect's structures."]}}